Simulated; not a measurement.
{"formula": "Ca4GeP4", "space_group": "P4_2/nmc", "property": "point defect", "of": {"defect": "O on P's site"}, "method": {"name": "r²SCAN supercell at one k-point, searched from several starting structures in PBEsol, corrected for its size, and set against HSE06's band edges", "program": "VASP 6.6.1, with our DFT code for the band edges and the permittivity, and pydefect 0.10.1 for the correction"}, "notes": ["O₂ is taken as no richer than at 1000 K and 1 bar, and all else is at 0 K."], "caution": "Some of these results are doubtful; see the notes after them.", "structure": {"origin_choice": 2, "cell": {"a": 8.295, "c": 6.191}, "sites": [["Ca", "8g", 0.25, 0.0184, 0.5696], ["Ge", "2a", 0.75, 0.25, 0.75], ["P", "8g", 0.25, 0.517, 0.0369]], "relaxed_in": "r²SCAN", "starting_structure": "a calculated one from the Alexandria database"}, "values": {"host_band_gap_eV": 0.81, "stable_charges": [1, 0, -1], "transition_levels": [{"charges": "+1/0", "above_valence_band_eV": 0.59, "below_conduction_band_eV": 0.22}, {"charges": "0/-1", "above_valence_band_eV": 0.71, "below_conduction_band_eV": 0.1}], "formation_energy_with_fermi_level_at_valence_band_top_eV": {"+1": 1.07, "0": 1.65, "-1": 2.36}, "formation_energy_with_fermi_level_in_mid_gap_eV": 1.47, "growth_for_these_energies": {"favours_the_defect": "most", "chemical_potentials_from_elements_at_0_K_eV": {"O": -4.67, "P": -0.79}, "in_equilibrium_with": ["the phases into which the crystal would decompose, in its place", "elemental Ge", "solid CaP from the Materials Project", "solid Ca₃Ge₂P₄ from the Materials Project", "solid Ca₄P₂O from the Materials Project"]}, "unpaired_electrons": {"+1": 0, "0": 1, "-1": 0}, "capture_of_a_carrier": {"charge_before": 0, "captures": "hole", "zero_phonon_line_eV": 0.59, "relaxation_energy_eV": 0.42, "mean_phonon_energy_meV": null, "huang_rhys_factor": null, "classical_barrier_to_nonradiative_capture_eV": null, "emission_peak_if_radiative_eV": null, "emission_width_at_300_K_eV": null}}, "ground_state": {"method": "r²SCAN", "program": "our DFT code", "energy_above_hull_meV_per_atom": 26, "magnetic_order": "none"}, "notes_on_the_results": {"notes": ["Charges from +1 to −1 were calculated, in a supercell of 54 atoms whose images lie 10.4 Å apart. There, at one mean-value k-point, away from Γ, VASP relaxed ten defect structures with PBEsol, and then, with r²SCAN, the best at each charge that the defect held. A relaxation stops, often at its first step in the second functional, once it is predicted to gain under 4 meV more in the first or 8 meV in the second, and that gain is counted. One that runs out of steps may have up to 50 meV left. The size correction (after Kumagai and Oba) uses a static permittivity of 15.6 to 17.4 by axis, from our DFT code's perturbation theory with r²SCAN. That functional gives this crystal a direct gap of only 0.42 eV, so the permittivity is a rough one, from a coarse k-mesh that avoids the points of high symmetry.", "Aligned by the mean electrostatic potential, HSE06's valence-band top lies 0.26 eV below r²SCAN's, and its conduction-band bottom 0.12 eV above r²SCAN's, whose gap is 0.43 eV with the supercell's settings. Unless it is said below, a deep level stays put while those edges move, so its depth changes by that edge's shift.", "At a charge of +1, it has 1 Ge at 1.90 Å and 3 Ca at 2.36 to 2.49 Å, where P had 1 Ge at 2.34 Å and 6 Ca at 2.91 to 3.31 Å (of which 3 Ca are now 3.88 Å away), and lies 0.9 Å off the site. At a charge of 0, with one unpaired electron and 69% of the atoms' spin on one Ge and three P, it has 3 Ca at 2.16 Å, where P had 1 Ge at 2.34 Å and 6 Ca at 2.91 to 3.31 Å (of which 3 Ca are now 3.86 to 3.93 Å away and 1 Ge is now 3.57 Å away), and lies 1.2 Å off the site. At a charge of −1, it has 3 Ca at 2.15 Å, where P had 1 Ge at 2.34 Å and 6 Ca at 2.91 to 3.31 Å (of which 3 Ca are now 3.96 to 4.03 Å away and 1 Ge is now 3.48 Å away), and lies 1.3 Å off the site.", "These energies put the crystal 21 meV per atom above its competing phases of other formulas, which is within the functional's error, so it is taken as level with them, which narrows the chemical potentials' range or fixes them.", "At a charge of 0 the defect can capture a hole from the valence-band top, which frees 0.59 eV. The atoms then rearrange, by 9.3 amu^½ Å in mass-weighted distance, and give 0.42 eV to phonons, so the emission peaks at 0.16 eV. Of that relaxation, 0.06 eV is the correction for the cell's size, mostly for the ions' polarisation beyond it. The motion and its forces are only those within the cell. An atom moves by 1.5 Å or more, so that distance is too long if a like site lies nearer. By the forces that set off that motion, the phonons' mean energy is 19 meV, and so the Huang–Rhys factor is 22. That makes the band 0.21 eV wide at half its height in the cold, and 0.36 eV at 300 K. The two states' parabolas cross 0.02 eV up, which is the classical barrier to capture without light. Any error in HSE06's gap passes into these energies. One pair of parabolas doesn't describe so long a move, so the phonons' energy, the Huang–Rhys factor and the barrier can't be trusted. By these energies so much of what the capture frees goes to phonons that it would hardly give light, so its peak and width are only for information. In our tests in GaN, this method's emission peaks were 0.15 to 0.9 eV too low.", "The level (0/−1) lies inside r²SCAN's own conduction band, and would leave the gap if it moved with that edge to HSE06's. The level (0/−1) lies so near the conduction-band bottom that the charge −1 may not be stable. The charge 0 is stable by only 0.06 eV, which is within this method's error, so it may not be stable at all. Only the nearest neighbours are listed, so longer bonds may be left out.", "The remaining notes are on the crystal's structure and ground state.", "The crystal lies 26 meV per atom above another structure of this formula, one built by analogy with a form of Ca₄SiP₄, in space group P-43n.", "In r²SCAN, a gap as narrow as this crystal's is often half the real one, or less."], "on_the_method": {"known_error": "Twenty donors' levels were 0.15 eV from measured ones on average, but the seven deeper than 0.1 eV were 0.4 off and the worst 1.4; formation energies were 0.5 eV off for Schottky and Frenkel pairs, nearly all in halides, and a like calculation of neutral oxygen vacancies was 0.8 eV off."}}, "run_times": {"this_property": ["Our DFT code, r²SCAN single point (18 atoms, 24 k-points): 12 s on 4 vCPUs (AMD EPYC).", "Our DFT code, HSE06 single point with band energies (18 atoms, 54 k-points, bands at 2 k-points): 2.9 min on 16 vCPUs (AMD EPYC).", "Our DFT code, r²SCAN single point with band energies (18 atoms, 54 k-points, bands at 4 k-points): 13 s on 4 vCPUs (AMD EPYC).", "Our DFT code, r²SCAN DFPT permittivity and Born charges with their ground state (18 atoms, 36 k-points): 2.4 min on 16 vCPUs (AMD EPYC).", "Our DFT code, r²SCAN DFPT Γ-point phonons with their ground state (18 atoms, 36 k-points): 11 min on 16 vCPUs (AMD EPYC).", "pydefect, finite-size charge corrections, 11 runs: 2 to 3 s each on 4 vCPUs (AMD EPYC), summing to 23 s.", "Its runs, timed or not, include those on the perfect crystal, and any on an element, but not those behind its hull of competing phases."]}}